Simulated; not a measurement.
{"formula": "SrCa3Al8", "space_group": "R3m", "property": "surface energy and work function", "of": {"face": "(0 0 0 1)", "terminations": ["half a plane of Al, with Sr at 0.58 Å beneath it as cut", "half a plane of Al, with Ca at 0.60 Å and 3 Al at 2.36 Å beneath it as cut"]}, "method": {"name": "r²SCAN on a slab", "program": "dft", "known_error": "In our r²SCAN tests, work functions were 0.2 eV too low on average and up to 0.7 (37 faces of 16 crystals), and five elements' mean surface energies within 21% of measurement; compounds' are untested."}, "notes": ["The surface stress is rough: in our test on one face of a metal, it went from 0.8 to 1.9 N/m with the mesh and the thickness.", "The cut leaves half of one plane on each side, and a face that ends in a whole plane can have very different values.", "The cut breaks 16.0 Ca–Al (3.34 to 3.39 Å), 16.0 Sr–Al (3.34 to 3.37 Å), 10.7 Al–Al (2.87 to 2.88 Å) and 10.7 Sr–Ca (3.50 Å) bonds per nm², for the two new faces together.", "The slab's two sides differ, so its energy and stress are their means, and any pair of numbers is in the order of the terminations.", "The slab is bare and stoichiometric. A learned potential (PET-OMat) chose its cut and starting positions, from which r²SCAN relaxed it, with its middle held. A reconstruction may have been missed, and no other thickness was tried."], "structure": {"cell": {"a": 5.697, "c": 27.899}, "sites": [["Sr", "3a", 0, 0, 0], ["Ca", "3a", 0, 0, 0.1255], ["Ca", "3a", 0, 0, 0.5001], ["Ca", "3a", 0, 0, 0.6243], ["Al", "3a", 0, 0, 0.3124], ["Al", "3a", 0, 0, 0.8125], ["Al", "9b", 0.1663, 0.8337, 0.3971], ["Al", "9b", 0.1672, 0.8328, 0.8946]], "relaxed_in": "r²SCAN", "starting_structure": "a calculated one from the Alexandria database", "slab": {"atoms": 48, "thickness_A": 18.6, "surface_cell": {"a": 5.7, "b": 9.87, "gamma": 90.0}}}, "values": {"mean_surface_energy_J_per_m2": 0.88, "work_function_eV": [2.39, 2.81], "mean_tensile_surface_stress_averaged_over_directions_N_per_m": 1.5, "outer_atoms_move_out_from_slab_middle_A": [{"Al": -0.25}, {"Al": -0.25}]}, "ground_state": {"method": "r²SCAN", "program": "dft", "energy_above_hull_meV_per_atom": 11, "magnetic_order": "none"}, "notes_on_the_results": {"notes": ["Another cut of this face gives 0.93 J/m², as the mean of its two sides."]}, "run_times": {"this_property": ["The learned potential PET-OMat, first guess at the structure, which DFT may not use (12 atoms): 10 s on 4 vCPUs (AMD EPYC).", "The learned potential PET-OMat, screening and relaxations of candidate slabs, 3 runs (at most 112 atoms): from 88 s (1 face) to 4.8 min (12 faces) on 16 vCPUs (AMD EPYC), summing to 8.1 min.", "r²SCAN relaxation in a fixed cell, 6 runs (cell with vacuum): from 21 s (24 atoms, 49 k-points, 4 steps) to 1.7 min (36 atoms, 28 k-points, 4 steps) on 16 vCPUs (Intel Xeon), summing to 6.7 min.", "r²SCAN single point, 10 runs: from 18 s (24 atoms, 100 k-points, cell with vacuum) to 2.5 min (48 atoms, 60 k-points, cell with vacuum) on 16 vCPUs (Intel Xeon), summing to 14 min.", "Together these used 7.6 vCPU-hours.", "These runs were for 6 cuts of its faces together."]}}